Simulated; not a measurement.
{"formula": "TiNb3Ga2C2", "space_group": "P3m1", "property": "orbital make-up of the electronic states", "method": {"name": "r²SCAN, with Löwdin's projections of the states", "program": "our DFT code", "known_error": "In our tests on 61 crystals, our DFT code and VASP agreed within 0.05 eV on a centre and 1 point on a share nine times in ten, but another choice of orbitals often changes a share by 10 to 60% of itself, and typically moves a centre by 0.1 eV, or by 0.3 for an early metal's d and 0.7 for a metal's p."}, "notes": ["Our DFT code projects the states on free atoms' orbitals, made orthogonal by Löwdin's method, and our own script averages over energy, so counts and shares are approximate.", "A shell's centre is the mean energy of the middle 80% of its filled states, over all its element's atoms, and its marks are the means around their 10% and 90% points. Its count includes its share of the bonds, so a formally empty shell has one too.", "Energies are from the Fermi level, and states are counted down to −17 eV. A shell may have gaps between its marks, so its centre is a mean and needn't be a level. Weight in a distant band can pull a mark far out, and the centre too.", "Densities of states are of both spins, and are converged to about 5%, except beside narrow peaks and in dips. Those at the Fermi level are averaged over about 0.1 eV, so beside a steep edge they take in its tail.", "The rest of the states lies in shells that aren't named, such as most elements' outer s, or in no orbital, as between the atoms. Most metals' empty p shells aren't projected on, so their neighbours' counts and shares take in part of that weight."], "values": {"filled_shells": {"Ti 3d": {"electrons_per_atom": 2.8, "centre_eV": -2.67, "lower_mark_eV": -6.7, "upper_mark_eV": -0.6}, "Nb 4d": {"electrons_per_atom": 4.1, "centre_eV": -3.25, "lower_mark_eV": null, "upper_mark_eV": -0.8}, "Ga 4s": {"electrons_per_atom": 1.1, "centre_eV": -6.39, "lower_mark_eV": -8.9, "upper_mark_eV": -3.2}, "Ga 4p": {"electrons_per_atom": 2.2, "centre_eV": -2.95, "lower_mark_eV": -7.3, "upper_mark_eV": -1.3}, "C 2p": {"electrons_per_atom": 3.2, "centre_eV": -4.48, "lower_mark_eV": -5.9, "upper_mark_eV": -2.9}}, "states_at_the_fermi_level_per_eV_per_atom": 0.36, "mean_states_per_eV_per_atom_in_ranges_from_the_fermi_level": {"−1.5 to 0 eV": 0.37, "−0.3 to 0 eV": 0.32, "0 to 0.3 eV": 0.41, "0 to 1.5 eV": 0.54}, "shares_at_the_fermi_level_percent": {"Nb 4d": 63, "Ti 3d": 22, "Ga 4p": 9, "C 2p": 4, "the rest": 2}, "states_at_the_fermi_level_per_eV_per_atom_of_its_element": {"Ti 3d": 0.62, "Nb 4d": 0.6, "Ga 4s": 0.005, "Ga 4p": 0.13, "C 2p": 0.052}}, "structure": {"cell": {"a": 3.109, "c": 13.576}, "sites": [["Ti", "1a", 0, 0, 0], ["Nb", "1a", 0, 0, 0.32], ["Nb", "1b", "1/3", "2/3", 0.5017], ["Nb", "1b", "1/3", "2/3", 0.8242], ["Ga", "1a", 0, 0, 0.6628], ["Ga", "1b", "1/3", "2/3", 0.1586], ["C", "1c", "2/3", "1/3", 0.4107], ["C", "1c", "2/3", "1/3", 0.918]], "relaxed_in": "r²SCAN", "starting_structure": "a calculated one from the Open Quantum Materials Database"}, "ground_state": {"method": "r²SCAN", "program": "our DFT code", "energy_above_hull_meV_per_atom": 0, "magnetic_order": "none"}, "notes_on_the_results": {"notes": ["Part of Nb 4d lies far down, among the s bands, which pull its lower mark down to −7.8 eV, so that isn't given as a value.", "Within 1.5 eV of the Fermi level the density of states, per eV and atom and averaged over about 0.1 eV, is highest (0.74) at the lower end of that range. Within 1.5 eV of the Fermi level it is lowest (0.22) at −0.55 eV."]}, "run_times": {"this_property": ["Our DFT code, r²SCAN single point with density of states (8 atoms, 507 k-points, 2,880-point k-mesh for the density of states): 21 s on 16 vCPUs (AMD EPYC)."]}}